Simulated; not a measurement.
{"formula": "C11H8N3NiS4", "space_group": "P-1", "property": "magnetic ground state among collinear orders", "method": {"name": "r²SCAN+rVV10", "program": "dft", "known_error": "On insulators without a U in our tests, it told rightly whether a magnet has a net moment or is an antiferromagnet in 124 of 135, missed measured ordered moments by 0.4 μB on average, and gave an order to 9 of 22 that really have none. Its competing phases and elements may have used any of our builds. Put on one zero, their energies agreed within 0.13 meV per atom in nine of ten, but about one magnetic run in fifty ended in another state."}, "notes": ["The moments are spins alone, and a site's is that within a sphere whose radius is about 0.4 of its atom's shortest bond.", "A label such as Ni1 counts that element's sites, in the structure's order.", "Without a U, the gap in r²SCAN+rVV10 of a compound with moments on an open d shell can be several times too narrow."], "caution": "Some of these results are doubtful; see the notes after them.", "structure": {"cell": {"a": 8.36, "b": 9.006, "c": 9.734, "alpha": 82.96, "beta": 77.79, "gamma": 82.31}, "sites": [["Ni", "1a", 0, 0, 0], ["Ni", "1g", 0, 0.5, 0.5], ["C", "2i", 0.0312, 0.092, 0.6842], ["C", "2i", 0.1372, 0.9627, 0.6887], ["C", "2i", 0.227, 0.9007, 0.5657], ["C", "2i", 0.248, 0.3225, 0.9635], ["C", "2i", 0.2653, 0.2681, 0.3622], ["C", "2i", 0.2846, 0.4703, 0.9423], ["C", "2i", 0.3294, 0.3034, 0.4709], ["C", "2i", 0.3475, 0.1593, 0.272], ["C", "2i", 0.3559, 0.2143, 0.8925], ["C", "2i", 0.4272, 0.5079, 0.8487], ["C", "2i", 0.4691, 0.6034, 0.2207], ["N", "2i", 0.3008, 0.8462, 0.4658], ["N", "2i", 0.4143, 0.0705, 0.1962], ["N", "2i", 0.4925, 0.2543, 0.8041], ["H", "2i", 0.0128, 0.1554, 0.5854], ["H", "2i", 0.1381, 0.2892, 0.0352], ["H", "2i", 0.2024, 0.5565, 0.9984], ["H", "2i", 0.3394, 0.0961, 0.9039], ["H", "2i", 0.3562, 0.5852, 0.2959], ["H", "2i", 0.4477, 0.2503, 0.4915], ["H", "2i", 0.4566, 0.6229, 0.8294], ["H", "2i", 0.4298, 0.8279, 0.248], ["S", "2i", 0.0761, 0.3584, 0.3331], ["S", "2i", 0.0782, 0.8425, 0.1636], ["S", "2i", 0.1607, 0.8669, 0.8509], ["S", "2i", 0.2237, 0.4344, 0.5769]], "relaxed_in": "r²SCAN+rVV10", "starting_structure": "a measured one from the Crystallography Open Database"}, "values": {"magnetic_order": "ferromagnetic", "kind_of_order_is_decided_in_this_method": false, "net_moment_μB_per_formula_unit": 1.0, "magnetisation_T": 0.033, "site_moments_μB": {"Ni1": 0.33, "Ni2": 0.35, "S1": 0.06, "S2": 0.03, "S3": 0.06, "S4": 0.04}, "list_of_orders": [{"order": "spins opposed in all of the Ni1–Ni2 pairs at 6.21 Å, none at 7.02 Å and all of the Ni1–Ni1 pairs at 8.36 Å", "energy_meV_per_magnetic_atom": -0.6}, {"order": "spins opposed in all of the Ni1–Ni2 pairs at 6.21 Å, none at 7.02 Å and none of the Ni1–Ni1 pairs at 8.36 Å", "energy_meV_per_magnetic_atom": -0.3}, {"order": "spins opposed in none of the Ni1–Ni2 pairs at 6.21 Å, none at 7.02 Å and all of the Ni1–Ni1 pairs at 8.36 Å", "energy_meV_per_magnetic_atom": -0.3}, {"order": "parallel spins", "energy_meV_per_magnetic_atom": 0}]}, "ground_state": {"method": "r²SCAN+rVV10", "program": "dft", "energy_above_hull_meV_per_atom": 280}, "notes_on_the_results": {"notes": ["By their coarse meshes of k-points, the list's energies can be several meV off.", "The lowest orders that were compared lie within 1 meV per magnetic atom of each other, so in this method the crystal would order only below about 10 K, if at all, unless other pairs of spins couple more strongly.", "Its volume ends 7% smaller than in the measured structure from which it began. The calculation leaves out thermal and zero-point expansion.", "The magnetic order is undecided, since the lowest states are too close to rank with confidence. One of them has opposed spins and no net moment, and the values are for another.", "No state is clearly lower than this one, of those found from 11 collinear starts. The list's distances and energies, per Ni, are from rougher runs with fewer k-points, on the structure relaxed from parallel spins. With the full k-points, and relaxed only where that promised a gain, the best other state lies 0.6 meV per Ni lower. That is so slight that parallel spins are shown by convention. The gap depends on the order: in r²SCAN+rVV10 and on the same k-points, another state, with opposed spins and no net moment, has a gap that is 0.08 eV wider. The list leaves out further states, from +0.2 up."]}}